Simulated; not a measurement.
{"formula": "Er3Pd8Sb4", "space_group": "Fm-3m", "property": "orbital make-up of the electronic states", "method": {"name": "r²SCAN, with Löwdin's projections of the states", "program": "our DFT code", "known_error": "In our tests on 61 crystals, our DFT code and VASP agreed within 0.05 eV on a centre and 1 point on a share nine times in ten, but another choice of orbitals often changes a share by 10 to 60% of itself, and typically moves a centre by 0.1 eV, or by 0.3 for an early metal's d and 0.7 for a metal's p."}, "notes": ["Our DFT code projects the states on free atoms' orbitals, made orthogonal by Löwdin's method, and our own script averages over energy, so counts and shares are approximate.", "A shell's centre is the mean energy of the middle 80% of its filled states, over all its element's atoms, and its marks are the means around their 10% and 90% points. Its count includes its share of the bonds, so a formally empty shell has one too.", "Energies are from the Fermi level, and states are counted down to −12 eV, or −17 for Er 5d, Sb 5s and Sb 5p. A shell may have gaps between its marks, so its centre is a mean and needn't be a level. Weight in a distant band can pull a mark far out, and the centre too.", "Densities of states are of both spins, and are converged to about 5%, except beside narrow peaks and in dips. Those at the Fermi level are averaged over about 0.1 eV, so beside a steep edge they take in its tail.", "The rest of the states lies in shells that aren't named, such as most elements' outer s, or in no orbital, as between the atoms. Most metals' empty p shells aren't projected on, so their neighbours' counts and shares take in part of that weight.", "The d shell of Er is wide enough to take in part of the neighbours' states, so its weight in the filled states and at the Fermi level can be too high.", "These states are calculated without spin–orbit coupling, which would split Sb 5p.", "The remaining notes are on the crystal's structure and ground state.", "Er is calculated as trivalent, with its 4f electrons held in the core, so their moment and levels are left out. Its PAW file is pslibrary's, regenerated with an added f projector that was set by agreement with VASP.", "The ground state's values with spin–orbit coupling are our DFT code's without it, plus the changes that VASP finds in r²SCAN, since our DFT code can't add it with our PAW files that hold 4f electrons in the core."], "values": {"filled_shells": {"Er 5d": {"electrons_per_atom": 2.1, "centre_eV": -2.9, "lower_mark_eV": -7.6, "upper_mark_eV": -0.4}, "Pd 4d": {"electrons_per_atom": 9.4, "centre_eV": -3.21, "lower_mark_eV": -5.0, "upper_mark_eV": -1.6}, "Sb 5s": {"electrons_per_atom": 1.5, "centre_eV": -10.46, "lower_mark_eV": -11.2, "upper_mark_eV": -5.5}, "Sb 5p": {"electrons_per_atom": 3.6, "centre_eV": -3.88, "lower_mark_eV": -6.1, "upper_mark_eV": -0.7}}, "states_at_the_fermi_level_per_eV_per_atom": 0.56, "mean_states_per_eV_per_atom_in_ranges_from_the_fermi_level": {"−1.5 to 0 eV": 0.53, "−0.3 to 0 eV": 0.43, "0 to 0.3 eV": 0.42, "0 to 1.5 eV": 0.3}, "shares_at_the_fermi_level_percent": {"Pd 4d": 43, "Sb 5p": 24, "Er 5d": 23, "Sb 5s": 3, "the rest": 7}, "states_at_the_fermi_level_per_eV_per_atom_of_its_element": {"Er 5d": 0.65, "Pd 4d": 0.46, "Sb 5s": 0.053, "Sb 5p": 0.5}}, "structure": {"cell": {"a": 13.124}, "sites": [["Er", "24e", 0.2262, 0, 0], ["Pd", "32f", 0.1667, 0.1667, 0.1667], ["Pd", "32f", 0.3814, 0.3814, 0.3814], ["Sb", "4a", 0, 0, 0], ["Sb", "4b", 0.5, 0.5, 0.5], ["Sb", "24d", 0, 0.25, 0.25]], "relaxed_in": "r²SCAN", "starting_structure": "a calculated one from the Materials Project"}, "ground_state": {"method": "r²SCAN", "program": "our DFT code", "energy_above_hull_meV_per_atom": 35, "magnetic_order_without_4f_moments": "none"}, "notes_on_the_results": {"notes": ["Within 1.5 eV of the Fermi level the density of states, per eV and atom and averaged over about 0.1 eV, is highest (0.64) at −0.80 eV. Within 1.5 eV of the Fermi level it is lowest (0.21) at +1.25 eV."]}, "run_times": {"this_property": ["Our DFT code, r²SCAN single point with density of states (30 atoms, 5×5×5 k-mesh, 9×9×9 k-mesh for the density of states): 55 s on 16 vCPUs (AMD EPYC)."]}}